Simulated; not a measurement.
{"title": "HF replacing Cl on (*Ge)₂(*GeCl)GeCl, on Ge(100)-(2×1), with one Cl on each dimer atom", "sort": "exchange of an end group", "process": "chemical etching, by neutral molecules or atoms in a vacuum, with no ions, light or solvent", "equation": "(*Ge)₂(*GeCl)GeCl + HF(g) → (*Ge)₂(*GeCl)GeF + HCl(g)", "notation": "A star marks an atom that is bound to the rest of the solid, a dot a dangling bond, and (g) one molecule or atom in the gas.", "surface": "Ge(100)-(2×1), with one Cl on each dimer atom.", "molecules": ["HF, hydrogen fluoride"], "series": [{"series": "A molecule breaks one of a surface atom's bonds (the proton's relay: none; the surface: Ge(100)-(2×1), with one Cl on each dimer atom; the site: 1; the bond: to Cl; the atom's end groups: Cl; the atom's bonds to the solid: 3)", "what_changes": "the etchant", "here": "HF"}, {"series": "A molecule breaks one of a surface atom's bonds (the etchant: HF; the proton's relay: none; the atom's end groups: Cl; the atom's bonds to the solid: 3; the kind of bond: an end group's)", "what_changes": "the surface and its site", "here": "Ge(100)-(2×1), with one Cl on each dimer atom; site 1; (*Ge)₂(*GeCl)GeCl; bond to Cl"}], "method": {"slab": "The slab was cut from the bulk crystal, with 7 atomic layers and an H-capped back. The lowest 2 layers and their H are held. For this record DFT relaxed all but the 32 held atoms of the slab's 80 (Ge₅₆H₁₆Cl₈), in a periodic cell of 11.31 by 11.31 Å at 90° (1.28 nm²) that is 27.5 Å high. The cell's sides and the held atoms' places were set beforehand, with our DFT code, another plane-wave PAW code.", "dft": "Plane-wave PAW DFT in VASP 6.6.1, with a cutoff of 500 eV, a 2×2 mesh of k-points shifted from Γ by 0.5 and 0.5 of a step, Gaussian smearing of 0.01 eV and a dipole correction. Each gas is one molecule in a box, at the same cutoff. The PAW datasets are VASP's Cl_h, F_GW_new, Ge_GW, Ge_d and H_GW, whose projectors are applied in real space on slabs. Of an element's two, the one with the d shell as valence is for its atoms in the bonds that the search named, those that leave, those bound to N, O or F before the step, and a gas's. Structures were converged on r²SCAN+rVV10's own forces, to 0.045 eV/Å unless a doubt says otherwise, by our optimiser, in which a learned potential only chooses the next point. Each energy is then a single point from a fresh start, with its total moment held at a whole number. Where a closed shell on a slab had orbitals that polarise easily, or a narrow gap, a start with opposed moments was tried too, and a triplet if that won, if the gap was narrow or, in r²SCAN+rVV10, if one atom had filled and empty levels close together. A molecule with a small gap was tried at other total moments. Other methods began from r²SCAN+rVV10's moments, and on a slab kept an open shell's total. The lowest state is given, and that search can miss a lower one. The values in HSE06-D3(BJ), rev-vdW-DF2 and RPBE are such single points on r²SCAN+rVV10's structures, and not those methods' own minima or saddles. RPBE has no dispersion term, so can put a state that dispersion binds, as it does a large adsorbed molecule, far too high. Short launches in RPBE start each run, seed its spins, and print the charges of r²SCAN+rVV10's orbitals, which they then hold still. Their energies and forces, of which VASP can warn, aren't used. HSE06's exact exchange is on VASP's coarser grid (PRECFOCK = Fast), which by an estimate puts about 1% of such cases off by 0.02 to 0.05 eV, or over 10% of a small value.", "search": "Paths were searched with the potential PET-MAD (PET-MAD-S 1.6, learned from r²SCAN without spin), with D3(BJ) added. From 1 choice of reacting atoms it relaxed 112 poses with the bonds half made, tried to climb from 16 of them to saddles, and drove the bonds from 10 other starts, and found 26 paths, repeats included. 3 of the lowest paths were then tried in DFT. The record gives one that runs downhill from the gas if there is one, and otherwise the lowest, preferring those without side reactions. Each saddle has a negative curvature in DFT, and was followed down on both sides. A lower path, or another reaction altogether, may exist. Any barrier between the gas and the path's start wasn't searched for in DFT. Beside those counts, a second search from 40 new starts, with another learned potential, offered DFT one further path. The path that is given came from it. The lowest product was also sought by a second search, from new starts.", "clusters": "A value “on a cluster” is the slab's in HSE06-D3(BJ), plus the named method's less HSE06-D3(BJ)'s on H10ClFGe4, which is cut from each structure around the reacting atoms, with H on its 9 cut bonds. A gas is its own cluster. Those runs are PySCF's, all-electron and scalar-relativistic (X2C), with density fitting and no counterpoise correction. The functionals are in x2c-TZVPPall with added diffuse functions, and the VV10 and rVV10 terms are evaluated on densities that were converged without them. CCSD(T) is on restricted Hartree–Fock orbitals in x2c-TZVPPall, with a frozen core, and without the empty natural orbitals that MP2 and HSE06 hardly fill. MP2 adds those orbitals and the step to x2c-QZVPPall with diffuse functions, without extrapolating. Whatever the cluster leaves out, such as most of a molecule's binding by dispersion, stays the hybrid's. As a test of the cut, the change from r²SCAN+rVV10 to HSE06-D3(BJ) in the barrier differs by 0.02 eV between cluster and slab, or 2% of that value. In six steps of deposition, ωB97M-V's values on a cluster lay a mean 0.07 eV (6%) from its values on the whole slab in our DFT code, mostly binding more, and 0.19 eV (25%) for one adsorption.", "zero_point_terms": "They are harmonic, from the vibrations of 7 atoms at and around the reacting bonds, with all the others held. DFT's are from central differences of 0.03 Å, which soften the turning of an X–H, so that a free H₂'s or HF's reads up to about 200i cm⁻¹. "}, "known_errors": ["Where 17 saddles from the same search were set against experiments, mostly for small molecules on silicon and metals, r²SCAN+rVV10's energy from the gas was off by 0.38 eV on average (70% of their mean size), and too low in 16. Against seven measured activation energies of eliminations from silanes, halodisilanes and germanes in the gas, r²SCAN+rVV10 with zero-point terms was off by 0.18 eV on average (8%), and missed our mark on the changes between like reactions (0.28 eV off, or about 100% of their mean size). On those molecules ωB97M-V (7%) and CCSD(T) (5%) met our marks. The highest step of one atom's removal didn't predict the measured activation energies of eight whole etches of Si and SiO₂, and missed our mark. Three of those, all by halogens or their atoms, had a stage for which no path to a stable product was found, and the other five were off by 0.8 eV on average (about 80%). These checks, and any counts of repeated searches, are from calculations in our DFT code, another code. The quickest 26 of 28 steps that were searched afresh in both codes had the same sort of outcome, though in one a search found only a part of the path. Their r²SCAN+rVV10 barriers and other energies differed by a mean 0.018 eV (under 2%), and by at most 0.05 eV but for two reaction energies (0.13 and 0.28 eV), whose searches probably found different products. The other 2 weren't compared.", "In a random 44 steps with a whole barrier, a harder search from another seed moved that by a mean 0.04 eV (3%), and lowered no highest saddle by over 0.05 eV, but in two it found only a barrier 0.3 or 0.5 eV (5 or 48%) higher. Of eight with a partial or stray path, it lowered one by 1.05 eV (75% of those barriers' mean). Of 11 with no barrier, it gave a saddle in one. ", "Energies are electronic ones, extrapolated to no smearing, with no zero-point, thermal or entropy terms and no spin–orbit coupling. They hold for this slab and coverage, and the slab's size wasn't varied for this case."], "reacting_bonds": {"mechanism_searched": "The reacting Ge atom gains F, and the Cl atom from which it parts gains H.", "site_and_mechanism": "directly", "bonds_to_form": ["Ge49–F81", "Cl73–H82"], "bonds_to_break": ["F81–H82", "Ge49–Cl73"]}, "outcome": "One saddle was found on the path.", "values": [{"quantity": "barrier", "definition": "The energy of the saddle less that of the adsorbed complex. The path itself starts 0.07 eV above the latter, and no barrier between those two was calculated.", "eV": {"r²SCAN+rVV10": 1.04, "CCSD(T) on a cluster": 1.23, "HSE06-D3(BJ)": 1.1, "rev-vdW-DF2": 0.92, "RPBE": 1.03, "ωB97M-V on a cluster": 1.12}, "agreement": "The slab's 3 methods with dispersion span 0.18 eV, or 17% of r²SCAN+rVV10's value.", "zero_point_term_to_add_eV": {"r²SCAN+rVV10": -0.06}}, {"quantity": "saddle's energy from the gas", "definition": "The energy of the saddle less that of the reactants apart. It's negative where the saddle lies below the gas's level.", "eV": {"r²SCAN+rVV10": 0.68, "CCSD(T) on a cluster": 1.03, "HSE06-D3(BJ)": 0.87, "rev-vdW-DF2": 0.65, "RPBE": 1.26, "ωB97M-V on a cluster": 0.86}, "agreement": "The slab's 3 methods with dispersion agree on the sign, and span 0.22 eV, or 32% of r²SCAN+rVV10's value. RPBE, without dispersion, has the same sign as r²SCAN+rVV10.", "zero_point_term_to_add_eV": {"r²SCAN+rVV10": 0.0}}, {"quantity": "reverse barrier", "definition": "The energy of the saddle less that of the path's end.", "eV": {"r²SCAN+rVV10": 0.51, "CCSD(T) on a cluster": 0.72, "HSE06-D3(BJ)": 0.54, "rev-vdW-DF2": 0.43, "RPBE": 0.49, "ωB97M-V on a cluster": 0.61}, "agreement": "The slab's 3 methods with dispersion span 0.11 eV, or 22% of r²SCAN+rVV10's value.", "zero_point_term_to_add_eV": {"r²SCAN+rVV10": -0.01}}, {"quantity": "largest rise", "definition": "Each method's own largest rise from one state to a later one, between the reactants and the products, among the states that it calculated. In r²SCAN+rVV10 it's from the adsorbed complex to the saddle.", "eV": {"r²SCAN+rVV10": 1.04, "CCSD(T) on a cluster": 1.23, "HSE06-D3(BJ)": 1.1, "rev-vdW-DF2": 0.92, "RPBE": 1.26, "ωB97M-V on a cluster": 1.12}, "agreement": "The slab's 3 methods with dispersion span 0.18 eV, or 17% of r²SCAN+rVV10's value.", "zero_point_term_to_add_eV": {"r²SCAN+rVV10": -0.06}}, {"quantity": "adsorption energy"}, {"quantity": "reaction energy", "definition": "The energy of the products apart less that of the reactants apart. It's negative where the step releases energy. The surface after was relaxed from this path's end, and may not be in its lowest form.", "eV": {"CCSD(T) on a cluster": 0.44, "HSE06-D3(BJ)": 0.49, "rev-vdW-DF2": 0.38, "RPBE": 0.2, "ωB97M-V on a cluster": 0.4}, "zero_point_term_to_add_eV": {"r²SCAN+rVV10": -0.04}}, {"quantity": "reaction energy before anything leaves", "definition": "The energy of the path's end less that of the reactants apart.", "eV": {"r²SCAN+rVV10": 0.17, "CCSD(T) on a cluster": 0.31, "HSE06-D3(BJ)": 0.33, "rev-vdW-DF2": 0.22, "RPBE": 0.77, "ωB97M-V on a cluster": 0.25}, "agreement": "The slab's 3 methods with dispersion agree on the sign, and span 0.16 eV, or 94% of r²SCAN+rVV10's value. RPBE, without dispersion, has the same sign as r²SCAN+rVV10.", "zero_point_term_to_add_eV": {"r²SCAN+rVV10": 0.01}}, {"quantity": "desorption energy of what leaves", "definition": "The energy of the products apart less that of the path's end. It includes the surface's relaxation afterwards, and no barrier to it was searched for.", "eV": {"r²SCAN+rVV10": 0.19, "CCSD(T) on a cluster": 0.12, "HSE06-D3(BJ)": 0.16, "rev-vdW-DF2": 0.16, "RPBE": -0.57, "ωB97M-V on a cluster": 0.15}, "agreement": "The slab's 3 methods with dispersion agree on the sign, and span 0.03 eV, or 16% of r²SCAN+rVV10's value. RPBE, without dispersion, has the opposite sign to r²SCAN+rVV10.", "zero_point_term_to_add_eV": {"r²SCAN+rVV10": -0.06}}], "notes": ["A separate search over sites and conformers found no product of this equation alone that lies more than 0.05 eV below this path's."], "states": {"about": "All of these are r²SCAN+rVV10's, unless a key names another method. An atom's number is its place in the cell, and a bonded neighbour is any atom within about 1.3 times the sum of the covalent radii, which at a saddle can be a mere contact. Energies count from the surface before the step, with any arriving gas far away. An imaginary wavenumber is from DFT's curvature along a direction that the optimiser's model gave, so its size is roughly a lower limit. Stiff vibrations are the harmonic ones above 1300 cm⁻¹, of the atoms around the reacting bonds alone. A slab's gap and edges are those of the whole thin slab at its k-points, surface states and underside included, so they aren't the material's own. Those points omit Γ, so they can overstate even the slab's gap, and serve only to compare states. Where a molecule has no bound empty level, its LUMO is a state of its box. The dipole is the whole cell's, and is positive where its positive end is on top. Bader's charges are left out where their basins were doubtful, and on a slab with covalent bonds between like atoms, where their signs can mislead. Hirshfeld's are on another scale, and are usually several times smaller. ", "in_order": [{"state": "the surface before the step", "is": "a minimum", "lengths_Å": {"Ge49–Cl73": 2.15}, "bonded_neighbours_Å": {"Ge49": "Cl73 2.15, Ge41 2.45, Ge42 2.45, Ge52 2.52", "Cl73": "Ge49 2.15"}, "hirshfeld_charges_e": {"Ge49": 0.12, "Cl73": -0.11}, "gap_eV": {"r²SCAN+rVV10": 1.32, "HSE06-D3(BJ)": 1.69}, "band_edges_from_the_vacuum_eV": {"r²SCAN+rVV10": {"highest_filled": -6.41, "lowest_empty": -5.1}, "HSE06-D3(BJ)": {"highest_filled": -6.68, "lowest_empty": -5.0}}, "dipole_e_Å": -1.15}, {"state": "the arriving gas", "is": "a molecule of HF", "lengths_Å": {"F81–H82": 0.92}, "stiff_vibrations_per_cm": [4055], "bonded_neighbours_Å": {"F81": "H82 0.92", "H82": "F81 0.92"}, "hirshfeld_charges_e": {"F81": -0.22, "H82": 0.22}, "homo_lumo_gap_eV": {"r²SCAN+rVV10": 9.72, "HSE06-D3(BJ)": 10.73}}, {"state": "the adsorbed complex", "is": "a minimum off the path, the lowest that was found with the gas whole, which may lie at another site", "lengths_Å": {"F81–H82": 0.95, "H82–Cl73": 2.09, "F81–Ge54": 2.8}, "stiff_vibrations_per_cm": [3466], "bonded_neighbours_Å": {"Ge54": "Cl78 2.17, Ge46 2.46, Ge43 2.46, Ge55 2.51", "Cl73": "Ge49 2.21", "F81": "H82 0.95", "H82": "F81 0.95"}, "hirshfeld_charges_e": {"Ge54": 0.12, "Cl73": -0.08, "F81": -0.16, "H82": 0.14}, "gap_eV": {"r²SCAN+rVV10": 1.32, "HSE06-D3(BJ)": 1.69}, "dipole_e_Å": -1.07}, {"state": "the path's start", "is": "a minimum", "energy_eV": -0.29, "lengths_Å": {"Ge49–F81": 3.16, "Cl73–H82": 2.16, "F81–H82": 0.94, "Ge49–Cl73": 2.19}}, {"state": "the saddle", "is": "a saddle", "energy_eV": 0.68, "lengths_Å": {"Ge49–F81": 2.05, "Cl73–H82": 1.68, "F81–H82": 1.05, "Ge49–Cl73": 2.71}, "angles_deg": {"H82–F81–Ge49": 90, "Cl73–Ge49–F81": 65, "F81–H82–Cl73": 147, "Ge49–Cl73–H82": 58}, "stiff_vibrations_per_cm": [1963], "bonded_neighbours_Å": {"Ge49": "F81 2.05, Ge41 2.43, Ge42 2.43, Ge52 2.53, Cl73 2.71", "Cl73": "H82 1.68, Ge49 2.71", "F81": "H82 1.05, Ge49 2.05", "H82": "F81 1.05, Cl73 1.68"}, "hirshfeld_charges_e": {"Ge49": 0.17, "Cl73": -0.17, "F81": -0.11, "H82": 0.11}, "gap_eV": {"r²SCAN+rVV10": 1.29, "HSE06-D3(BJ)": 1.66}, "dipole_e_Å": -1.11}, {"state": "the path's end", "is": "a minimum", "energy_eV": 0.17, "lengths_Å": {"Ge49–F81": 1.78, "Cl73–H82": 1.3, "F81–H82": 1.71, "Ge49–Cl73": 3.73}, "stiff_vibrations_per_cm": [2611], "bonded_neighbours_Å": {"Ge49": "F81 1.78, Ge41 2.44, Ge42 2.45, Ge52 2.51", "Cl73": "H82 1.30", "F81": "Ge49 1.78", "H82": "Cl73 1.30"}, "hirshfeld_charges_e": {"Ge49": 0.18, "Cl73": -0.07, "F81": -0.19, "H82": 0.08}, "gap_eV": {"r²SCAN+rVV10": 1.34, "HSE06-D3(BJ)": 1.7}, "dipole_e_Å": -1.15}, {"state": "the surface after the step", "is": "a minimum", "lengths_Å": {"Ge49–F81": 1.75}, "bonded_neighbours_Å": {"Ge49": "F81 1.75, Ge42 2.45, Ge41 2.45, Ge52 2.52", "F81": "Ge49 1.75"}, "hirshfeld_charges_e": {"Ge49": 0.2, "F81": -0.23}, "gap_eV": {"r²SCAN+rVV10": 1.32, "HSE06-D3(BJ)": 1.69}, "band_edges_from_the_vacuum_eV": {"r²SCAN+rVV10": {"highest_filled": -6.49, "lowest_empty": -5.17}, "HSE06-D3(BJ)": {"highest_filled": -6.76, "lowest_empty": -5.07}}, "dipole_e_Å": -1.2}, {"state": "the leaving gas", "is": "a molecule of HCl", "lengths_Å": {"Cl73–H82": 1.28}, "stiff_vibrations_per_cm": [2977], "bonded_neighbours_Å": {"Cl73": "H82 1.28", "H82": "Cl73 1.28"}, "hirshfeld_charges_e": {"Cl73": -0.11, "H82": 0.11}, "homo_lumo_gap_eV": {"r²SCAN+rVV10": 7.79, "HSE06-D3(BJ)": 8.3}}]}, "structures": {"about": "Positions in Å of the reacting groups and the atoms that hold them, with the vacuum along +z. The minima and saddles are r²SCAN+rVV10's. The slab is periodic in its plane, so two bonded atoms may be printed a cell apart.", "the path's start": "Ge41 4.29 4.17 14.01; Ge42 7.14 7.01 14.06; Ge49 6.17 5.11 15.26; Ge52 7.95 3.31 15.30; Cl73 5.52 5.65 17.29; F81 8.51 5.69 17.31; H82 7.64 5.80 17.66", "the saddle": "Ge41 4.29 4.15 13.99; Ge42 7.16 7.03 13.99; Ge49 6.20 5.11 15.15; Ge52 7.99 3.32 15.27; Cl73 4.43 6.89 16.16; F81 6.13 5.18 17.19; H82 5.39 5.93 17.14", "the path's end": "Ge41 4.29 4.18 13.99; Ge42 7.15 7.03 14.12; Ge49 6.21 5.05 15.22; Ge52 8.00 3.30 15.26; Cl73 5.59 8.34 16.87; F81 5.74 5.37 16.91; H82 5.54 7.05 17.09"}, "run_times": ["search for the step's paths with the learned potential PET-MAD and D3(BJ) (82 atoms): 731 s on 16 vCPUs (AMD EPYC).", "starts for a second search with the learned potential PET-MAD and D3(BJ) (82 atoms): 309 s on 8 vCPUs (AMD EPYC).", "searches for saddles and their ends with a learned potential, and not DFT (82 atoms): 39 s on one shared H100.", "single points on a second search's paths with the learned potential PET-MAD and D3(BJ) (82 atoms): 52 s on 4 vCPUs (AMD EPYC).", "search for the lowest product with the learned potential PET-MAD and D3(BJ) (82 atoms): 149 s on 16 vCPUs (AMD EPYC).", "first guesses at the step's saddles with the learned potential PET-MAD and D3(BJ) (82 atoms): 341 s on 16 vCPUs (AMD EPYC).", "relaxations with a learned potential, and not DFT (80 atoms): 16 s on one shared H100.", "checks of the proposed structures with the learned potential PET-MAD and D3(BJ) (82 atoms): 21 s on 8 vCPUs (Intel Xeon).", "single points of a molecule or a capped cluster in HSE06-D3(BJ), ωB97M-V, r²SCAN+rVV10, in a triple-zeta basis, in PySCF, 7 runs (2 to 16 atoms): 7 to 157 s each on 8 vCPUs (AMD EPYC, Intel Xeon).", "CCSD(T) of a molecule or a capped cluster in a triple-zeta basis, with MP2 in a quadruple-zeta one, in PySCF, 5 runs (14 to 16 atoms): 547 to 1,626 s each on 16 vCPUs (AMD EPYC, Intel Xeon).", "CCSD(T) of a molecule or a capped cluster in a triple-zeta basis, with MP2 in a quadruple-zeta one, in PySCF, 2 runs (2 atoms): 7 to 10 s each on 8 vCPUs (AMD EPYC, Intel Xeon)."]}